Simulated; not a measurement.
{"material": "amorphous SiO₂/largely crystalline HfO₂ with an oxide layer of 50% Ca and 50% Zr", "family": "dipole layers between amorphous silica and largely crystalline hafnia", "design": {"dopant": "Zr", "codopant": "Ca", "share": 50}, "added_cations_1e14_per_cm2": {"Ca": 3.63, "Zr": 3.63}, "method": "Learned potentials made this structure. NEP89 quenched the two films, and PET-MAD relaxed them, and then, with every mass set to 25 u, melted the middle of the stack at 5000 K, held it at 3200 K for 4.5 ps, cooled it to 1400 K in 9 ps and then to 100 K, and relaxed it. r²SCAN at 500 eV (PAW, Γ point, dipole correction) then relaxed it for up to 12 steps, towards 0.12 eV/Å. Atoms tagged 0 stayed where the potentials put them, and those tagged 2 moved as one body. The undoped stacks' and crystalline oxides' values were calculated beforehand in the DFT code, with the same PAW files. A threshold shift is the vacuum step of a blank, which is the same stack with a layer of HfO₂, less this stack's.", "check_against_measurements": "This method missed its check: for six elements, differences between mean shifts were 0.32 V off, where 0.25 was allowed and predicting no change gives 0.44. That supports a large change's direction, and not its size. The other quantities are unchecked. No measured shift was compared for Ca. No measured shift was compared for Zr.", "limits": "There is no silicon channel, gate metal or fixed charge, and the layer was put at the interface by hand. The potentials have no explicit long-range electrostatics. PET-MAD's energies favour large dipoles more than r²SCAN's do, so it probably exaggerates differences between layers. The slab's free faces can set its gap. The melt's height is fixed by an assumed volume for each oxide, which the added thickness mostly repeats.", "note": "This is one small glass. Its step scatters from glass to glass by 0.6 to 1.2 V, depending on the layer, so only the mean of many is a prediction. A state's shares are as the DFT code divides it among the atoms, and another division would give other shares.", "zero_of_the_shifts": "The blank only adds HfO₂ to HfO₂, which should shift nothing, yet its vacuum step lies 0.26 ± 0.05 V from that of the stack with no layer, for an unknown cause. So the zero of these shifts is unsure by about that much, and those from the blank were mostly more negative than the measured ones.", "threshold_shift_of_all_cells_V": {"mean": -0.482, "standard_error": 0.075, "cells": 127, "mean_from_the_stack_with_no_layer": -0.213}, "r2SCAN": {"vacuum_step_hafnia_less_silica_eV": -0.983, "slab_gap_eV": 4.377, "highest_filled_state_shares": {"O": 0.95, "Si": 0.01, "Hf": 0.03, "Zr": 0.0, "Ca": 0.0}, "lowest_empty_state_shares": {"O": 0.45, "Si": 0.02, "Hf": 0.07, "Zr": 0.36, "Ca": 0.1}, "threshold_shift_V": -0.072, "largest_force_left_eV_per_angstrom": 0.056, "dopants": {"Ca": {"effective_coordination_number": 5.4, "oxygen_bond_angstrom": 2.387, "share_of_its_oxygens_on_Si": 0.57, "share_of_its_oxygens_on_Hf": 0.43}, "Zr": {"effective_coordination_number": 4.75, "oxygen_bond_angstrom": 2.038, "share_of_its_oxygens_on_Si": 0.53, "share_of_its_oxygens_on_Hf": 0.29}}, "Si_O_Si_bridges": 42, "oxygens_on_one_Si": 12, "O_O_bonds": 0}, "structure_from_the_learned_potentials": {"cell_angstrom": [10.5, 10.5, 29.0], "elements": "O Si O O O Si Si Si Si O O Si O O Si O O Si O O O Si O O O O O Si Si Si O O O O O Si O Si O Si O O O Si Si O O O Si Si O O Si O Si O O O O O O Si O O Si O O O O O O Si Hf O O Hf O Hf O Hf O O Hf O Hf O O O O O Hf Hf Hf O O Hf O O O Hf O Hf O Hf O O O O Hf Hf Hf Hf O Hf O O O Hf O O O O O Hf O Hf O O O O Hf O O O O Hf O O O O O Hf O O Zr O O O O Ca Ca O O Zr Ca O O O Ca O O Zr O Zr", "tags": "00010110100001111010110111100011010001011100000110011110100001100101011122221121112222111111222122112222111122111222211221212211111221112122221111111111111111111111", "positions_angstrom": [[9.705, 2.914, 5.363], [5.353, 4.503, 6.774], [2.316, 9.972, 5.887], [6.392, 3.535, 10.743], [0.91, 6.389, 7.703], [9.433, 7.704, 11.951], [5.572, 8.742, 10.934], [0.956, 6.766, 6.104], [2.895, 7.416, 11.375], [6.154, 0.969, 7.969], [7.594, 1.298, 5.801], [10.492, 2.656, 8.513], [0.578, 3.699, 7.418], [6.633, 6.076, 10.225], [4.036, 1.956, 11.445], [1.856, 7.331, 10.13], [1.388, 10.048, 10.635], [9.18, 1.547, 6.139], [5.056, 10.101, 10.259], [6.654, 5.392, 6.394], [0.894, 4.045, 11.957], [1.986, 10.131, 12.162], [1.204, 1.643, 8.891], [1.056, 10.258, 13.479], [6.886, 8.562, 10.006], [5.172, 2.058, 12.602], [8.913, 3.766, 12.348], [7.882, 5.614, 7.4], [3.874, 9.891, 6.424], [2.011, 6.292, 8.889], [8.235, 6.963, 12.801], [9.126, 7.306, 10.383], [5.508, 2.968, 6.256], [2.825, 5.88, 12.041], [10.183, 0.298, 5.79], [0.75, 9.684, 6.353], [4.953, 0.424, 5.721], [7.683, 7.222, 9.662], [9.308, 1.839, 7.738], [2.257, 4.568, 11.228], [9.571, 0.14, 9.809], [3.361, 3.463, 11.621], [0.666, 5.363, 5.281], [6.073, 1.426, 6.403], [3.725, 6.947, 6.586], [9.153, 5.271, 6.555], [5.13, 4.514, 8.395], [2.093, 4.837, 9.641], [10.103, 3.133, 11.481], [10.303, 4.247, 6.096], [4.221, 5.457, 6.129], [9.949, 3.326, 9.88], [0.653, 0.115, 9.316], [7.772, 0.985, 11.869], [6.361, 4.582, 9.554], [3.804, 10.355, 7.988], [10.28, 1.546, 11.822], [2.442, 7.147, 5.65], [4.506, 8.368, 6.349], [0.769, 9.697, 7.986], [0.193, 8.203, 5.887], [8.328, 7.621, 16.014], [6.023, 8.719, 12.504], [7.91, 7.113, 8.05], [4.909, 0.551, 8.938], [2.73, 8.686, 12.337], [7.689, 4.542, 8.621], [4.322, 1.819, 9.834], [3.37, 6.848, 8.183], [2.999, 0.884, 12.07], [0.267, 7.119, 12.528], [9.178, 0.372, 11.371], [0.916, 6.603, 23.281], [0.908, 2.601, 21.712], [0.916, 5.126, 21.897], [4.414, 1.349, 23.293], [4.2, 1.081, 18.461], [2.744, 10.178, 18.141], [2.666, 5.453, 23.713], [0.698, 2.63, 19.642], [8.217, 3.964, 17.81], [4.074, 6.564, 17.652], [6.163, 4.013, 22.187], [6.166, 0.201, 23.719], [0.912, 1.346, 23.292], [7.912, 10.38, 21.898], [7.942, 9.554, 18.313], [2.649, 3.531, 19.982], [2.664, 8.971, 19.908], [1.19, 6.343, 17.65], [8.599, 2.328, 16.212], [4.586, 2.679, 19.603], [7.914, 6.602, 23.283], [4.411, 7.85, 21.705], [0.914, 10.381, 21.891], [9.906, 5.18, 17.376], [2.663, 2.643, 23.667], [7.909, 2.603, 21.707], [4.395, 3.894, 18.036], [9.84, 10.342, 18.366], [6.166, 7.892, 23.66], [7.913, 1.351, 23.291], [4.415, 10.378, 21.904], [2.664, 4.011, 22.191], [9.592, 3.803, 20.123], [0.826, 8.979, 17.914], [4.588, 9.115, 18.03], [4.441, 6.633, 14.312], [6.164, 9.264, 22.188], [9.663, 9.267, 22.177], [6.106, 0.009, 18.576], [2.677, 4.958, 18.229], [9.45, 1.387, 19.546], [4.415, 6.597, 23.288], [2.658, 7.895, 23.658], [9.656, 2.647, 23.669], [7.91, 7.852, 21.698], [0.894, 7.539, 19.426], [2.668, 6.36, 19.757], [9.665, 5.458, 23.711], [4.413, 5.126, 21.898], [1.52, 7.778, 15.157], [9.664, 7.898, 23.648], [4.421, 7.648, 19.506], [4.411, 2.599, 21.708], [2.663, 9.264, 22.183], [6.189, 6.663, 19.582], [0.888, 3.848, 18.05], [6.219, 3.894, 20.004], [6.128, 9.111, 20.082], [7.912, 7.786, 19.46], [9.665, 0.203, 23.709], [6.164, 5.451, 23.711], [9.759, 8.963, 20.033], [2.81, 4.96, 15.833], [7.86, 2.701, 19.512], [2.659, 0.201, 23.712], [7.291, 1.587, 17.684], [7.914, 5.13, 21.896], [0.916, 7.852, 21.694], [6.161, 2.644, 23.662], [9.662, 4.015, 22.192], [6.245, 1.372, 19.993], [1.308, 0.904, 18.854], [7.015, 2.917, 12.63], [9.154, 8.974, 15.616], [4.441, 7.558, 10.847], [7.693, 7.159, 17.451], [7.618, 1.933, 14.527], [6.197, 5.275, 17.894], [4.049, 4.389, 13.888], [9.801, 3.851, 15.756], [6.289, 4.723, 13.483], [0.765, 9.55, 15.332], [9.994, 5.407, 13.803], [9.334, 6.364, 15.76], [9.206, 9.389, 12.142], [6.991, 7.736, 15.05], [7.536, 10.037, 13.809], [9.894, 0.834, 16.554], [2.393, 10.248, 16.211], [6.311, 6.805, 13.445], [9.595, 6.521, 19.159], [3.131, 6.854, 15.819]]}, "structure_after_r2SCAN": {"cell_angstrom": [10.5, 10.5, 29.0], "elements": "O Si O O O Si Si Si Si O O Si O O Si O O Si O O O Si O O O O O Si Si Si O O O O O Si O Si O Si O O O Si Si O O O Si Si O O Si O Si O O O O O O Si O O Si O O O O O O Si Hf O O Hf O Hf O Hf O O Hf O Hf O O O O O Hf Hf Hf O O Hf O O O Hf O Hf O Hf O O O O Hf Hf Hf Hf O Hf O O O Hf O O O O O Hf O Hf O O O O Hf O O O O Hf O O O O O Hf O O Zr O O O O Ca Ca O O Zr Ca O O O Ca O O Zr O Zr", "tags": "00010110100001111010110111100011010001011100000110011110100001100101011122221121112222111111222122112222111122111222211221212211111221112122221111111111111111111111", "positions_angstrom": [[9.705, 2.914, 5.363], [5.353, 4.503, 6.774], [2.316, 9.972, 5.887], [6.336, 3.557, 10.697], [0.91, 6.389, 7.703], [9.466, 7.797, 11.872], [5.528, 8.738, 10.853], [0.956, 6.766, 6.104], [2.864, 7.437, 11.36], [6.154, 0.969, 7.969], [7.594, 1.298, 5.801], [10.492, 2.656, 8.513], [0.578, 3.699, 7.418], [6.662, 6.098, 10.243], [4.062, 1.989, 11.397], [1.844, 7.348, 10.102], [1.411, 10.027, 10.564], [9.18, 1.547, 6.139], [4.997, 10.126, 10.272], [6.654, 5.392, 6.394], [0.909, 4.048, 11.92], [2.009, 10.17, 12.07], [1.204, 1.643, 8.891], [1.006, 10.356, 13.301], [6.792, 8.58, 9.858], [5.185, 2.048, 12.564], [8.909, 3.834, 12.275], [7.882, 5.614, 7.4], [3.874, 9.891, 6.424], [2.011, 6.292, 8.889], [8.318, 6.964, 12.7], [9.118, 7.437, 10.312], [5.508, 2.968, 6.256], [2.786, 5.901, 12.021], [10.183, 0.298, 5.79], [0.75, 9.684, 6.353], [4.953, 0.424, 5.721], [7.672, 7.27, 9.635], [9.308, 1.839, 7.738], [2.271, 4.577, 11.204], [9.572, 0.157, 9.762], [3.401, 3.504, 11.588], [0.666, 5.363, 5.281], [6.073, 1.426, 6.403], [3.725, 6.947, 6.586], [9.153, 5.271, 6.555], [5.13, 4.514, 8.395], [2.106, 4.836, 9.62], [10.096, 3.17, 11.44], [10.303, 4.247, 6.096], [4.221, 5.457, 6.129], [9.949, 3.375, 9.843], [0.649, 0.121, 9.292], [7.744, 1.041, 11.744], [6.355, 4.615, 9.536], [3.804, 10.355, 7.988], [10.253, 1.588, 11.763], [2.442, 7.147, 5.65], [4.506, 8.368, 6.349], [0.769, 9.697, 7.986], [0.193, 8.203, 5.887], [8.356, 7.774, 15.726], [6.064, 8.727, 12.378], [7.91, 7.113, 8.05], [4.909, 0.551, 8.938], [2.78, 8.744, 12.29], [7.689, 4.542, 8.621], [4.338, 1.852, 9.786], [3.37, 6.848, 8.183], [2.989, 0.94, 11.978], [0.344, 7.256, 12.379], [9.156, 0.42, 11.306], [0.955, 6.908, 22.896], [0.947, 2.906, 21.328], [0.955, 5.431, 21.512], [4.453, 1.654, 22.909], [4.251, 1.368, 18.072], [2.801, 10.475, 17.763], [2.705, 5.758, 23.329], [0.745, 2.893, 19.28], [8.232, 4.201, 17.452], [4.116, 6.834, 17.31], [6.203, 4.317, 21.802], [6.205, 0.506, 23.335], [0.952, 1.651, 22.908], [7.951, 10.685, 21.514], [7.974, 9.787, 17.956], [2.696, 3.812, 19.605], [2.696, 9.261, 19.521], [1.216, 6.606, 17.36], [8.683, 2.54, 15.923], [4.628, 2.955, 19.226], [7.954, 6.907, 22.899], [4.45, 8.155, 21.321], [0.953, 10.686, 21.507], [9.939, 5.42, 17.131], [2.702, 2.948, 23.283], [7.948, 2.907, 21.323], [4.44, 4.158, 17.652], [9.863, 10.608, 18.066], [6.206, 8.197, 23.276], [7.953, 1.656, 22.907], [4.454, 10.682, 21.52], [2.703, 4.316, 21.807], [9.638, 4.101, 19.716], [0.846, 9.259, 17.527], [4.635, 9.393, 17.65], [4.482, 6.706, 14.056], [6.203, 9.569, 21.804], [9.702, 9.572, 21.793], [6.145, 0.277, 18.225], [2.71, 5.217, 17.886], [9.498, 1.67, 19.216], [4.454, 6.902, 22.904], [2.697, 8.2, 23.274], [9.696, 2.952, 23.285], [7.949, 8.157, 21.314], [0.953, 7.821, 19.074], [2.724, 6.644, 19.42], [9.704, 5.762, 23.326], [4.453, 5.431, 21.513], [1.536, 7.992, 14.923], [9.704, 8.202, 23.264], [4.453, 7.933, 19.139], [4.45, 2.903, 21.324], [2.702, 9.568, 21.799], [6.208, 6.951, 19.248], [0.944, 4.092, 17.686], [6.257, 4.177, 19.614], [6.157, 9.399, 19.714], [7.945, 8.051, 19.123], [9.705, 0.508, 23.324], [6.204, 5.756, 23.327], [9.811, 9.25, 19.671], [2.775, 5.184, 15.596], [7.896, 2.97, 19.16], [2.699, 0.505, 23.328], [7.376, 1.81, 17.37], [7.953, 5.434, 21.511], [0.956, 8.156, 21.31], [6.2, 2.948, 23.278], [9.702, 4.319, 21.808], [6.271, 1.651, 19.634], [1.351, 1.174, 18.494], [7.014, 2.959, 12.543], [9.097, 9.161, 15.324], [4.415, 7.539, 10.807], [7.766, 7.325, 17.178], [7.622, 2.017, 14.349], [6.233, 5.542, 17.573], [4.052, 4.413, 13.839], [9.873, 4.056, 15.472], [6.288, 4.737, 13.398], [0.752, 9.743, 15.171], [10.103, 5.5, 13.626], [9.418, 6.567, 15.499], [9.164, 9.452, 12.085], [6.977, 7.802, 14.833], [7.462, 10.11, 13.688], [9.961, 1.025, 16.222], [2.456, 10.52, 15.85], [6.356, 6.799, 13.239], [9.648, 6.802, 18.87], [3.159, 7.078, 15.501]]}, "run_times": ["melt and quench of 2 cells with the learned potential PET-MAD, 64 runs (164 atoms): 1,963 to 5,732 s each on 4 vCPUs (AMD EPYC, Intel Xeon).", "r²SCAN relaxation, 127 runs (164 atoms): 104 to 916 s each on 16 vCPUs (AMD EPYC, Intel Xeon).", "HSE06 single point, 4 runs (164 atoms): 477 to 692 s each on 16 vCPUs (AMD EPYC, Intel Xeon)."]}